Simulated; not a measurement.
{"formula": "BaIrSn5", "space_group": "P4/mmm", "property": "optical response and colour of a metal", "method": {"name": "r²SCAN", "program": "dft", "known_error": "In our tests on 21 metals, its reflectance near 633 nm missed the measured one by 4 percentage points in the median, but by 19 to 28 in copper, TiN and AuAl₂, and in an earlier test by 38 in VN."}, "notes": ["The spectrum is that of independent particles, without local fields or spin–orbit coupling. The free electrons' damping isn't calculated, but taken as 0.1 eV. The transitions between bands are smeared by 0.1 eV, and their lifetimes, which would smooth peaks and dips, are left out.", "A reflectance is a flat surface's at normal incidence, and the colour is that of its mirror reflection in daylight. They and ε are means over polarisations. The film is free-standing and has that mean ε, and the sunlight is AM1.5G. The sphere is far smaller than the wavelength, and a value for a range is a mean over photon energy. The dip is the lowest clear local minimum from 390 to 750 nm, and its place is only rough.", "The lowest plasmon is taken as the first energy at which ε₁ rises through zero with an ε₂ under 2, or under 5 if that zero is sharp. The strongest peak of energy loss can lie far higher. Over 8 eV ε₁ often grazes zero, so the plasmon can be many eV wide, and another zero could have counted. Its energy hasn't been tested against measurement.", "The remaining notes are on the crystal's structure and ground state.", "r²SCAN puts grey tin, the reference for Sn, about 0.1 eV per atom too far below white tin, the metal (against the real difference in Mehl et al., arXiv:2010.07168). So a metal's formation energy can be about 0.1 eV too high for each Sn atom, as our fit to measured intermetallics also finds, with a wide scatter. That changes its energy above the hull only where elemental Sn is a competing phase."], "values": {"unscreened_plasma_energy_of_free_electrons_eV": 3.53, "least_unscreened_plasma_energy_over_polarisations_eV": 3.33, "polarisation_of_plasmon_and_onset": "none, as they are those of the mean ε", "lowest_plasmon_eV": 12.83, "interband_onset_eV": null, "reflectance_percent": {"450 nm": 58, "550 nm": 58, "633 nm": 57, "650 nm": 57}, "permittivity_at_633_nm": {"ε1": 0.36, "ε2": 24}, "dip_in_reflectance": {"wavelength_nm": 390, "reflectance_percent": 56}, "interband_ε2": {"0.5 eV": 66, "0.75 eV": 53, "1 eV": 49, "1.25 eV": 35, "1.5 eV": 29, "2 eV": 24, "3 eV": 17, "5 eV": 6.0}, "colour_CIELAB": {"L*": 81, "a*": -1, "b*": 0, "C*": 1}, "sunlight_absorbed_by_an_opaque_piece_percent": 39, "daylight_through_a_10_nm_film_percent": 18, "width_of_hyperbolic_range_eV": 0.0, "absorption_of_a_small_sphere_in_water_um2_per_um3": {"400 to 700 nm": 12, "700 to 1350 nm": 4.4}, "mean_interband_ε2_from_800_to_2500_nm": 45}, "structure": {"cell": {"a": 4.796, "c": 7.964}, "sites": [["Ba", "1a", 0, 0, 0], ["Ir", "1b", 0, 0, 0.5], ["Sn", "1c", 0.5, 0.5, 0], ["Sn", "4i", 0, 0.5, 0.3128]], "relaxed_in": "r²SCAN", "starting_structure": "a calculated one from the Alexandria database"}, "ground_state": {"method": "r²SCAN", "program": "dft", "energy_above_hull_meV_per_atom": 126, "magnetic_order": "none"}, "notes_on_the_results": {"notes": ["The free electrons' plasma energy is 3.53 eV (3.6 across c and 3.3 along c). The mean ε₁ first rises through zero at 0.67 eV, but with an ε₂ of 59 that is too damped to count as a plasmon. The lowest zero that is sharp, or has little loss, is the plasmon at 12.83 eV.", "The mean ε₂ of the transitions between bands is already over 1 at 0.3 eV, the lowest energy that is looked at, so no onset is given. A clear window, in which it stays under 1 just above the plasmon, is looked for only where the plasmon lies under 5 eV.", "At 633 nm, by axis, ε is −1.8 + 22i across c and 4.7 + 27i along c.", "The absorption of a small sphere of it in water has no strong, clear peak between 0.5 and 5 eV, but rises to 86 μm² per μm³ by 5 eV. The sphere's plasmon needs ε₁ near −3.5 and a small ε₂.", "From 1.27 eV to 2.23 eV, ε₁ is negative for one polarisation and positive for another, and that is the widest of several such stretches. But to count as hyperbolic it has to be larger in size than ε₂ in both, and no such range is 0.05 eV wide. Within that stretch it comes nearest at 1.55 eV, where ε is −3.5 + 28i across c and 3.9 + 30i along c."]}, "run_times": {"this_property": ["r²SCAN single point with independent-particle optics (7 atoms, 384 k-points, 192-point k-mesh for the optics, 110 bands, k·p interpolation between the k-points): 1.7 min on 4 vCPUs (Intel Xeon)."]}}